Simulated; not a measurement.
{"material": "amorphous SiO₂/largely crystalline HfO₂ with an oxide layer of 50% Sn and 50% Ti, at 10.9×10¹⁴ cations/cm²", "family": "thinner and thicker dipole layers between amorphous silica and largely crystalline hafnia", "design": {"dopant": "Ti", "codopant": "Sn", "share": 50, "cations": 12}, "added_cations_1e14_per_cm2": {"Sn": 5.44, "Ti": 5.44}, "method": "Learned potentials made this structure. NEP89 quenched the two films, and PET-MAD relaxed them, and then, with every mass set to 25 u, melted the middle of the stack at 5000 K, held it at 3200 K for 4.5 ps, cooled it to 1400 K in 9 ps and then to 100 K, and relaxed it. r²SCAN at 500 eV (PAW, Γ point, dipole correction) then relaxed it for up to 12 steps, towards 0.12 eV/Å. Atoms tagged 0 stayed where the potentials put them, and those tagged 2 moved as one body. The undoped stacks' and crystalline oxides' values were calculated beforehand in the DFT code, with the same PAW files. A threshold shift is the vacuum step of a blank, which is the same stack with a layer of HfO₂, less this stack's. The blank's layer has as many cations as this one. What HSE06 adds to the blank is taken from a blank with eight. No cell was tested for whether bonds still join the silica to the hafnia.", "check_against_measurements": "At this dose the method failed its check. With La, Al and Y, mean shifts from the blank were 0.37 V off, where predicting no shift gives 0.29, though the three came out in the measured order. From the stack with no layer, which wasn't the check's zero, they were 0.20 V off. The measured values were interpolated or scaled from other doses, and the other elements and quantities are unchecked at this one. No measured shift was compared for Sn. Measured with Ti alone, in other stacks: about +0.25 V for 1 nm of its oxide (Maeng et al., Applied Physics Letters 96, 082905, 2010).", "limits": "There is no silicon channel, gate metal or fixed charge, and the layer was put at the interface by hand. The potentials have no explicit long-range electrostatics. PET-MAD's energies favour large dipoles more than r²SCAN's do, so it probably exaggerates differences between layers. The slab's free faces can set its gap. The melt's height is fixed by an assumed volume for each oxide, which the added thickness mostly repeats.", "note": "This is one small glass. Its step scatters from glass to glass by 0.6 to 1.2 V, depending on the layer, so only the mean of many is a prediction. A state's shares are as the DFT code divides it among the atoms, and another division would give other shares.", "zero_of_the_shifts": "The blank only adds HfO₂ to HfO₂, which should shift nothing, yet its vacuum step lies 0.41 ± 0.05 V from that of the stack with no layer, for an unknown cause. So the zero of these shifts is unsure by about that much, and those from the blank were mostly more negative than the measured ones. This layer's mean shift is negative from the blank and positive from the stack with no layer, so the calculation doesn't show which way it moves a threshold.", "threshold_shift_of_all_cells_V": {"mean": -0.137, "standard_error": 0.065, "cells": 120, "mean_from_the_stack_with_no_layer": 0.294}, "r2SCAN": {"vacuum_step_hafnia_less_silica_eV": -1.382, "slab_gap_eV": 3.241, "highest_filled_state_shares": {"O": 0.95, "Si": 0.0, "Hf": 0.03, "Ti": 0.0, "Sn": 0.01}, "lowest_empty_state_shares": {"O": 0.21, "Si": 0.01, "Hf": 0.01, "Ti": 0.74, "Sn": 0.03}, "threshold_shift_V": -0.6, "largest_force_left_eV_per_angstrom": 0.201, "dopants": {"Sn": {"effective_coordination_number": 5.36, "oxygen_bond_angstrom": 2.042, "share_of_its_oxygens_on_Si": 0.07, "share_of_its_oxygens_on_Hf": 0.66}, "Ti": {"effective_coordination_number": 4.6, "oxygen_bond_angstrom": 1.876, "share_of_its_oxygens_on_Si": 0.19, "share_of_its_oxygens_on_Hf": 0.58}}, "Si_O_Si_bridges": 44, "oxygens_on_one_Si": 8, "O_O_bonds": 0}, "structure_from_the_learned_potentials": {"cell_angstrom": [10.5, 10.5, 30.0], "elements": "O O O O Si O Si O O O O O Si O O Si Si Si O Si Si O O O Si O Si O O Si O O O Si O O O O O Si Si O O Si O O O O O Si Si O O O O O O Si Si O Si O O O Si Si O O Si O O Si O O Hf Hf O O O O O O O O O Hf Hf O Hf O Hf Hf Hf Hf O O Hf O Hf O O O O O O O O Hf Hf O Hf Hf Hf O O O Hf O O O O O O Hf O Hf O O O O O O Hf Hf O O O Hf O O O O Hf Hf O O Ti O O Sn Ti O Ti Sn O O O O O O O Sn O O O O O Sn O Ti O Sn Ti Sn O O O O O Ti", "tags": "101100001101111010111001000011101101111100010001011101000000111001010010112112121122211212111222212212111212222211222221211211111212212111122212111111111111111111111111111111111111", "positions_angstrom": [[5.063, 7.211, 10.467], [8.443, 6.073, 7.614], [5.806, 2.728, 13.938], [5.185, 9.72, 11.594], [9.724, 2.888, 8.095], [2.887, 0.908, 7.8], [4.263, 3.494, 6.767], [10.034, 6.24, 5.604], [0.636, 9.265, 9.96], [0.48, 3.31, 15.609], [4.219, 4.968, 6.101], [9.787, 6.68, 9.893], [3.43, 1.857, 9.07], [6.748, 4.678, 12.462], [2.029, 4.306, 12.291], [7.697, 0.242, 5.625], [8.926, 9.756, 12.501], [8.454, 5.959, 5.981], [6.847, 1.433, 10.896], [3.047, 3.911, 11.081], [5.379, 4.0, 13.004], [3.634, 6.554, 7.962], [2.22, 6.694, 5.798], [9.181, 0.476, 11.479], [1.938, 1.7, 6.713], [7.77, 4.581, 5.39], [6.352, 8.117, 5.884], [4.83, 7.526, 5.74], [7.823, 5.026, 10.044], [5.793, 0.254, 10.488], [8.719, 3.117, 11.644], [3.028, 2.708, 6.011], [8.904, 8.832, 8.737], [8.99, 5.565, 9.035], [8.655, 2.882, 6.908], [9.091, 1.962, 9.307], [6.068, 7.857, 13.142], [4.485, 3.502, 11.736], [2.538, 2.566, 10.264], [8.455, 1.754, 10.795], [7.491, 9.409, 8.268], [9.236, 10.458, 5.181], [0.541, 7.594, 7.699], [1.656, 8.575, 11.028], [6.641, 9.567, 5.152], [3.904, 3.24, 8.36], [10.012, 4.357, 8.73], [6.637, 9.783, 9.545], [6.643, 8.289, 7.467], [3.71, 6.695, 9.613], [8.097, 4.616, 11.611], [2.678, 7.875, 10.005], [7.672, 0.173, 7.259], [0.783, 7.441, 11.872], [0.144, 10.117, 7.466], [0.609, 8.67, 5.298], [5.844, 3.1, 6.596], [0.024, 8.908, 8.547], [0.727, 7.261, 6.098], [7.322, 1.73, 5.073], [9.749, 7.037, 11.475], [2.626, 1.628, 16.994], [3.235, 5.257, 10.186], [1.306, 0.767, 5.541], [0.179, 10.134, 5.836], [5.017, 8.107, 11.876], [0.671, 2.4, 7.514], [9.179, 5.7, 12.216], [3.73, 6.478, 6.365], [7.495, 7.1, 5.339], [4.564, 0.958, 9.744], [7.357, 3.101, 5.979], [9.64, 10.498, 19.593], [2.582, 3.034, 19.773], [7.426, 7.085, 24.499], [3.378, 5.004, 19.324], [7.531, 5.53, 21.134], [8.574, 1.836, 24.927], [9.818, 3.521, 19.594], [8.9, 3.587, 23.114], [4.485, 5.16, 17.535], [6.528, 8.014, 16.291], [3.324, 5.332, 24.925], [0.926, 3.583, 22.921], [0.887, 8.835, 24.88], [6.221, 0.177, 20.81], [6.311, 3.665, 17.48], [8.575, 8.834, 24.927], [8.96, 5.387, 19.649], [6.175, 3.588, 22.914], [3.684, 1.647, 18.687], [0.853, 10.45, 20.811], [1.238, 7.047, 20.811], [7.426, 3.586, 24.501], [3.33, 8.839, 24.923], [6.134, 8.837, 24.868], [4.766, 8.838, 23.394], [0.153, 1.794, 21.339], [10.018, 8.836, 23.405], [3.329, 1.836, 24.923], [3.185, 9.351, 17.58], [3.645, 3.586, 23.106], [2.207, 5.238, 21.024], [4.558, 5.173, 13.768], [4.998, 8.784, 21.204], [3.65, 7.086, 23.114], [5.366, 10.088, 15.138], [4.765, 1.838, 23.394], [7.429, 0.084, 24.5], [0.885, 1.837, 24.882], [10.017, 1.837, 23.406], [2.179, 3.584, 24.504], [6.232, 3.65, 20.777], [7.472, 1.742, 20.369], [8.898, 7.089, 23.109], [6.129, 5.336, 24.871], [2.179, 7.086, 24.505], [6.176, 7.084, 22.912], [0.928, 7.088, 22.92], [7.288, 4.206, 19.135], [3.649, 0.088, 23.107], [5.057, 2.14, 16.858], [5.25, 7.484, 18.841], [2.184, 0.085, 24.506], [2.424, 0.363, 19.637], [6.359, 7.144, 20.615], [2.212, 8.84, 21.01], [4.096, 7.251, 15.679], [5.111, 1.873, 21.343], [0.882, 5.34, 24.872], [4.997, 0.087, 19.234], [8.572, 5.338, 24.924], [4.763, 5.335, 23.396], [0.943, 3.609, 20.818], [6.133, 1.838, 24.868], [7.474, 8.985, 20.518], [10.254, 5.347, 21.289], [8.364, 7.06, 16.884], [10.214, 8.75, 21.271], [8.902, 0.086, 23.114], [0.928, 0.085, 22.925], [6.177, 0.085, 22.914], [3.147, 6.479, 14.073], [10.013, 5.339, 23.4], [1.056, 1.81, 13.299], [8.569, 8.062, 14.969], [5.329, 6.715, 17.119], [3.14, 2.98, 14.575], [2.084, 9.842, 11.942], [3.647, 8.913, 19.511], [9.073, 8.655, 19.47], [4.976, 5.337, 20.946], [1.489, 0.121, 13.485], [0.6, 5.119, 16.613], [4.994, 3.278, 19.129], [8.778, 8.31, 11.766], [9.035, 8.837, 17.651], [2.792, 7.03, 19.395], [1.618, 5.374, 14.782], [0.618, 0.042, 15.536], [1.742, 4.854, 18.131], [4.592, 1.621, 15.03], [1.954, 8.391, 14.663], [0.092, 1.656, 17.892], [10.307, 9.607, 13.377], [3.09, 0.329, 14.505], [7.7, 10.065, 13.504], [8.908, 1.836, 18.936], [3.591, 7.694, 12.553], [0.944, 1.648, 16.433], [7.787, 7.022, 18.977], [3.533, 9.227, 15.711], [1.642, 3.511, 13.947], [10.482, 8.685, 15.254], [6.788, 5.564, 16.691], [10.258, 7.103, 19.409], [7.74, 2.283, 17.422], [9.278, 5.245, 17.493], [10.458, 7.021, 16.289], [6.787, 8.813, 14.532]]}, "structure_after_r2SCAN": {"cell_angstrom": [10.5, 10.5, 30.0], "elements": "O O O O Si O Si O O O O O Si O O Si Si Si O Si Si O O O Si O Si O O Si O O O Si O O O O O Si Si O O Si O O O O O Si Si O O O O O O Si Si O Si O O O Si Si O O Si O O Si O O Hf Hf O O O O O O O O O Hf Hf O Hf O Hf Hf Hf Hf O O Hf O Hf O O O O O O O O Hf Hf O Hf Hf Hf O O O Hf O O O O O O Hf O Hf O O O O O O Hf Hf O O O Hf O O O O Hf Hf O O Ti O O Sn Ti O Ti Sn O O O O O O O Sn O O O O O Sn O Ti O Sn Ti Sn O O O O O Ti", "tags": "101100001101111010111001000011101101111100010001011101000000111001010010112112121122211212111222212212111212222211222221211211111212212111122212111111111111111111111111111111111111", "positions_angstrom": [[5.115, 7.272, 10.34], [8.443, 6.073, 7.614], [5.873, 2.622, 13.984], [5.193, 9.742, 11.58], [9.724, 2.888, 8.095], [2.887, 0.908, 7.8], [4.263, 3.494, 6.767], [10.034, 6.24, 5.604], [0.64, 9.228, 9.961], [0.706, 3.041, 15.598], [4.219, 4.968, 6.101], [9.798, 6.663, 9.883], [3.437, 1.856, 9.07], [6.849, 4.553, 12.5], [2.249, 4.413, 12.348], [7.697, 0.242, 5.625], [8.943, 9.725, 12.475], [8.454, 5.959, 5.981], [6.887, 1.442, 10.894], [3.188, 3.897, 11.089], [5.472, 3.87, 13.004], [3.634, 6.554, 7.962], [2.22, 6.694, 5.798], [9.22, 0.437, 11.445], [1.938, 1.7, 6.713], [7.77, 4.581, 5.39], [6.352, 8.117, 5.884], [4.83, 7.526, 5.74], [7.834, 5.002, 10.053], [5.818, 0.277, 10.484], [8.821, 3.084, 11.614], [3.028, 2.708, 6.011], [8.904, 8.828, 8.733], [8.987, 5.559, 9.032], [8.655, 2.882, 6.908], [9.107, 1.936, 9.284], [6.178, 7.733, 12.914], [4.603, 3.377, 11.707], [2.58, 2.586, 10.29], [8.504, 1.725, 10.781], [7.491, 9.409, 8.268], [9.236, 10.458, 5.181], [0.541, 7.594, 7.699], [1.666, 8.508, 10.995], [6.641, 9.567, 5.152], [3.904, 3.24, 8.36], [10.012, 4.357, 8.73], [6.65, 9.794, 9.546], [6.643, 8.289, 7.467], [3.76, 6.688, 9.582], [8.162, 4.565, 11.603], [2.666, 7.805, 9.969], [7.672, 0.173, 7.259], [0.828, 7.362, 11.857], [0.144, 10.117, 7.466], [0.609, 8.67, 5.298], [5.844, 3.1, 6.596], [0.024, 8.908, 8.547], [0.727, 7.261, 6.098], [7.322, 1.73, 5.073], [9.774, 7.001, 11.466], [3.012, 1.328, 16.734], [3.398, 5.239, 10.206], [1.306, 0.767, 5.541], [0.179, 10.134, 5.836], [5.067, 8.109, 11.772], [0.671, 2.4, 7.514], [9.227, 5.66, 12.209], [3.73, 6.478, 6.365], [7.495, 7.1, 5.339], [4.592, 0.975, 9.727], [7.357, 3.101, 5.979], [9.808, 10.17, 19.09], [2.884, 2.797, 19.412], [7.597, 6.787, 24.017], [3.638, 4.749, 19.05], [7.702, 5.257, 20.701], [8.744, 1.538, 24.445], [9.804, 3.254, 19.336], [9.071, 3.289, 22.632], [4.353, 4.848, 17.078], [6.547, 7.704, 16.012], [3.494, 5.034, 24.442], [1.097, 3.285, 22.439], [1.058, 8.537, 24.398], [6.44, -0.15, 20.352], [6.648, 3.303, 17.028], [8.746, 8.536, 24.445], [9.119, 5.134, 19.222], [6.345, 3.29, 22.432], [4.062, 1.389, 18.475], [1.055, 10.183, 20.339], [1.397, 6.71, 20.344], [7.597, 3.288, 24.018], [3.5, 8.541, 24.441], [6.304, 8.539, 24.386], [4.936, 8.54, 22.912], [0.336, 1.512, 20.842], [10.188, 8.538, 22.923], [3.499, 1.538, 24.441], [3.097, 8.982, 17.288], [3.816, 3.288, 22.624], [2.418, 4.955, 20.715], [4.631, 5.071, 13.683], [5.17, 8.479, 20.744], [3.82, 6.788, 22.632], [5.365, 9.843, 14.973], [4.936, 1.54, 22.911], [7.6, -0.214, 24.018], [1.055, 1.539, 24.4], [10.188, 1.539, 22.924], [2.35, 3.286, 24.022], [6.471, 3.345, 20.329], [7.649, 1.442, 19.922], [9.069, 6.791, 22.627], [6.3, 5.039, 24.389], [2.35, 6.788, 24.022], [6.346, 6.786, 22.43], [1.099, 6.791, 22.438], [7.452, 3.975, 18.691], [3.82, -0.21, 22.625], [5.409, 1.741, 16.671], [5.374, 7.034, 18.44], [2.354, -0.213, 24.023], [2.762, 0.116, 19.397], [6.527, 6.849, 20.176], [2.342, 8.521, 20.564], [4.073, 7.014, 15.333], [5.25, 1.545, 20.793], [1.052, 5.042, 24.39], [5.268, -0.315, 18.752], [8.742, 5.04, 24.441], [4.933, 5.037, 22.914], [1.136, 3.358, 20.276], [6.304, 1.541, 24.385], [7.67, 8.676, 20.107], [10.451, 5.109, 20.812], [8.353, 6.699, 16.437], [10.365, 8.467, 20.772], [9.072, -0.212, 22.632], [1.098, -0.213, 22.442], [6.347, -0.213, 22.432], [3.066, 6.226, 13.721], [10.184, 5.041, 22.917], [1.074, 1.72, 13.174], [8.586, 7.895, 14.67], [5.291, 6.324, 16.675], [3.254, 2.742, 14.404], [2.103, 9.775, 11.886], [3.801, 8.612, 19.117], [9.26, 8.355, 19.027], [5.154, 5.033, 20.562], [1.464, 0.007, 13.414], [0.703, 4.917, 16.506], [5.254, 3.101, 18.703], [8.831, 8.291, 11.712], [9.284, 8.552, 17.107], [2.957, 6.715, 18.989], [1.783, 5.107, 14.792], [0.707, -0.081, 15.521], [1.533, 4.604, 18.256], [4.642, 1.347, 14.918], [1.862, 8.213, 14.523], [0.61, 1.519, 18.009], [10.278, 9.572, 13.406], [3.117, 0.123, 14.307], [7.674, 10.027, 13.417], [9.17, 1.536, 18.586], [3.657, 7.672, 12.459], [1.252, 1.429, 16.41], [7.954, 6.798, 18.526], [3.532, 8.952, 15.426], [1.739, 3.312, 13.889], [10.451, 8.558, 15.309], [6.798, 5.217, 16.224], [10.42, 6.852, 18.902], [8.151, 2.01, 16.982], [9.283, 4.902, 17.108], [10.4, 6.631, 15.802], [6.838, 8.643, 14.347]]}, "run_times": ["melt and quench of 2 cells with the learned potential PET-MAD, 64 runs (180 atoms): 2,502 to 6,397 s each on 4 vCPUs (AMD EPYC, Intel Xeon).", "r²SCAN relaxation, 127 runs (180 atoms): 124 to 801 s each on 16 vCPUs (AMD EPYC, Intel Xeon).", "HSE06 single point, 4 runs (180 atoms): 538 to 1,555 s each on 16 vCPUs (AMD EPYC, Intel Xeon)."]}